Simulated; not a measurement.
{"formula": "SrCu2Sb2", "space_group": "P4/nmm", "property": "Mössbauer parameters", "of": {"nucleus": "121Sb"}, "method": {"name": "r²SCAN", "program": "dft", "known_error": "In our tests its isomer shifts missed 16 measured ones by 0.5 mm/s on average, and its quadrupole couplings missed 83 measured ones of various elements, three of them Sb's, by 10% in the median."}, "notes": ["The parameters are for atoms at rest. Velocities are for the γ ray of 37.13 keV. The coupling is eQVzz, for the ground level's tabulated quadrupole moment Q of −543 mb (Stone, IAEA, INDC(NDS)-0833, 2021). A site's number counts its element's sites in the structure's order.", "The isomer shift is against InSb, from the density at the nucleus by a straight line that is fitted to the measured shifts of 16 sites. In our tests that line put InSb itself at +0.47 mm/s, and not at zero. How well it ranks similar crystals hasn't been tested.", "Spin–orbit coupling is left out, which can move the gradients at and beside Sb. In our tests it moved some heavy elements' by next to nothing, and Bi's in Bi₂Se₃ by over half."], "caution": "The crystal's structure or ground state is in some doubt; see the notes after the results.", "values": {"sites": {"Sb1": {"isomer_shift_mm_per_s": -1.28, "quadrupole_coupling_mm_per_s": 11.76, "Vzz_1e21_V_per_m2": -26.8, "asymmetry": 0, "Vzz_axis": "along c"}, "Sb2": {"isomer_shift_mm_per_s": 1.85, "quadrupole_coupling_mm_per_s": null}}, "mean_isomer_shift_mm_per_s": 0.29}, "structure": {"origin_choice": 2, "cell": {"a": 4.555, "c": 10.802}, "sites": [["Sr", "2c", 0.25, 0.25, 0.237], ["Cu", "2a", 0.75, 0.25, 0], ["Cu", "2c", 0.25, 0.25, 0.6328], ["Sb", "2b", 0.75, 0.25, 0.5], ["Sb", "2c", 0.25, 0.25, 0.8706]], "relaxed_in": "r²SCAN", "starting_structure": "a calculated one from the Alexandria database"}, "ground_state": {"method": "r²SCAN", "program": "dft", "energy_above_hull_meV_per_atom": 0, "magnetic_order": "none"}, "notes_on_the_results": {"notes": ["At Sb2 the calculation gives a quadrupole coupling eQVzz of +0.03 mm/s, from Vzz = −0.072 along c (towards a neighbouring Cu) and η = 0.09 (a coarser mesh of k-points changes it by 0.04 mm/s), with Vzz in 10²¹ V/m². The mesh changes the quadrupole coupling by more than its size, so it isn't given as a value.", "By Löwdin's projections, Sb1's valence shell holds 1.70 s and 3.60 p electrons, of which the p orbital along the axis of Vzz holds 1.41 electrons, and the two across it 1.09 each on average; Sb2's valence shell holds 1.54 s and 4.07 p electrons, of which the p orbital along the axis of Vzz holds 1.36 electrons, and the two across it 1.35 each on average. These counts move charge from anions to cations, so they compare only between sites with like neighbours, and to about 0.03 electron. In our tests such counts followed large changes of a gradient, but not always those of about 10%. In a few test crystals an s electron was worth about −19 mm/s of shift, and a p electron +1.", "The remaining notes are on the crystal's structure and ground state.", "The crystal's relaxation began in space group P2_1/m with 10 atoms in the primitive cell, and ended within 0.03 Å of the higher symmetry of space group P4/nmm.", "Learned potentials relaxed some other structures of this formula and put them higher, and DFT didn't calculate them, so one may still be lower."]}, "run_times": {"this_property": ["r²SCAN single point with electric field gradients, 2 runs (10 atoms): 22 s (784 k-points) and 33 s (1,690 k-points) on 16 vCPUs (AMD EPYC).", "r²SCAN single point (10 atoms, 384 k-points): 23 s on 16 vCPUs (AMD EPYC).", "Together these used 21 vCPU-minutes."]}}